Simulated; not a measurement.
{"formula": "BaSe2", "space_group": "I4_1/amd", "property": "spin–orbit splittings at the band edges", "method": {"name": "r²SCAN with spin–orbit coupling", "program": "dft", "known_error": "In our tests on 11 semiconductors with no atom heavier than tellurium, r²SCAN's split-off energies were typically 5% under the measured ones (in Carrier and Wei, arXiv:cond-mat/0403409), while its gaps are usually too narrow, and its spin splittings have had only one test against measurement (Sakano et al., arXiv:1205.3005)."}, "notes": ["The bands, and so the gap, were made self-consistent with spin–orbit coupling, with no atom moved.", "The crystal has an inversion, which with time reversal keeps every level twofold, so no band's spins are split.", "Coordinates of k are in the reciprocal axes of the conventional cell."], "caution": "The crystal's structure or ground state is in some doubt; see the notes after the results.", "values": {"r²SCAN_gap_without_the_coupling_eV": 0.99, "r²SCAN_gap_with_the_coupling_eV": 0.99, "valence_top_at": "near k = (0.39, 0, 0.97)", "conduction_bottom_at": "Γ", "valence_spin_splitting_meV": 0, "valence_spin_splitting_coefficient_α_eV_Å": 0, "conduction_spin_splitting_meV": 0, "conduction_spin_splitting_coefficient_α_eV_Å": 0}, "structure": {"origin_choice": 2, "cell": {"a": 4.408, "c": 20.291}, "sites": [["Ba", "4a", 0, 0.75, 0.125], ["Se", "8e", 0, 0.25, 0.3151]], "relaxed_in": "r²SCAN+rVV10", "starting_structure": "a calculated one from the Alexandria database"}, "ground_state": {"method": "r²SCAN+rVV10", "program": "dft", "energy_above_hull_meV_per_atom": 63, "magnetic_order": "none"}, "notes_on_the_results": {"notes": ["Without the coupling, neither edge is a threefold level that lies clear of the other bands, so no split-off energy is given.", "The remaining notes are on the crystal's structure and ground state.", "Another structure of this formula, a measured one (COD 7221479) in space group C2/c, lies 52 meV per atom below the crystal.", "At its size, the gap in r²SCAN+rVV10 is typically 20 to 40% too narrow, by our tests, and can be under half the real one."]}, "run_times": {"this_property": ["r²SCAN single point, 2 runs (6 atoms): 7 s (75 k-points) and 11 s (243 k-points) on 4 vCPUs (Intel Xeon).", "r²SCAN single point with band energies, 3 runs (6 atoms, 75 k-points): from 8 s (bands at 9 k-points) to 12 s (bands at 47 k-points) on 4 vCPUs (Intel Xeon), summing to 30 s.", "r²SCAN+SOC single point with band energies (6 atoms, 75 k-points, with a search for the band edges over many further k-points): 6 s on 16 vCPUs (AMD EPYC).", "Together these used 4.8 vCPU-minutes."]}}